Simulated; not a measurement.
{"formula": "Ca4Ag3Sn", "space_group": "R-3m", "property": "Mössbauer parameters", "of": {"nucleus": "119Sn"}, "method": {"name": "r²SCAN", "program": "dft", "known_error": "In our tests its isomer shifts missed 27 measured ones by 0.12 mm/s on average, and its splittings were typically a quarter off, and too large for tin(II)."}, "notes": ["The parameters are for atoms at rest. Velocities are for the γ ray of 23.87 keV. The splitting has the sign of eQVzz, for the excited level's tabulated quadrupole moment Q of −132 mb (Stone, IAEA, INDC(NDS)-0833, 2021).", "The isomer shift is against CaSnO₃ or SnO₂, from the density at the nucleus by a straight line that is fitted to the measured shifts of 27 sites. How well it ranks similar crystals hasn't been tested.", "Spin–orbit coupling is left out, which can move the gradients at and beside Sn. In our tests it moved some heavy elements' by next to nothing, and Bi's in Bi₂Se₃ by over half."], "values": {"sites": {"Sn": {"isomer_shift_mm_per_s": 1.98, "quadrupole_splitting_mm_per_s": -0.07, "Vzz_1e21_V_per_m2": 0.83, "asymmetry": 0, "Vzz_axis": "along c (towards a neighbouring Ca)"}}}, "structure": {"cell": {"a": 5.236, "c": 26.068}, "sites": [["Ca", "6c", 0, 0, 0.1232], ["Ca", "6c", 0, 0, 0.374], ["Ag", "3a", 0, 0, 0], ["Ag", "6c", 0, 0, 0.2521], ["Sn", "3b", 0, 0, 0.5]], "relaxed_in": "r²SCAN", "starting_structure": "a calculated one from the Alexandria database"}, "ground_state": {"method": "r²SCAN", "program": "dft", "energy_above_hull_meV_per_atom": 35, "magnetic_order": "none"}, "notes_on_the_results": {"notes": ["By Löwdin's projections, Sn's valence shell holds 1.48 s and 3.58 p electrons, of which the p orbital along the axis of Vzz holds 1.19 electrons, and the two across it 1.19 each on average. These counts move charge from anions to cations, so they compare only between sites with like neighbours, and to about 0.03 electron. In our tests an imbalance of under 0.2 electron followed the gradient poorly. In a few test crystals an s electron was worth about +3.6 mm/s of shift, and a p electron −0.4."]}, "run_times": {"this_property": ["r²SCAN single point with electric field gradients (8 atoms, 2,048 k-points): 15 s on 16 vCPUs (AMD EPYC).", "r²SCAN single point with electric field gradients (8 atoms, 864 k-points): 22 s on 4 vCPUs (AMD EPYC).", "r²SCAN single point (8 atoms, 500 k-points): 18 s on 4 vCPUs (AMD EPYC).", "Together these used 6.7 vCPU-minutes."]}}